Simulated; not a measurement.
{"formula": "TaOBr2", "space_group": "C2/m", "property": "refractive index and optical absorption", "method": {"name": "r²SCAN+rVV10 by independent particles, moved to HSE06's gap, without excitons, local fields, phonons or spin–orbit coupling", "program": "dft", "known_error": "In our tests on 54 crystals with direct gaps over 1.2 eV, it missed the refractive index measured below the gap by 3% on average, while Abbe numbers were about a quarter too high, and absorption near the edge was often only half the measured."}, "notes": ["Local fields would lower the index and the absorption most for light polarised perpendicular to its layers. In our tests on four layered semiconductors, that index less the one within the layers was 0.2 to 0.6 too high, so a large birefringence may be half the real one, and a small one many times too small or of the wrong sign.", "The onsets share the error of HSE06's gap. We have no test on such crystals, and in our tests on other compounds of early transition metals HSE06 was usually wider than the measured gap, mostly an edge of absorption, by 0.4 to 1.0 eV.", "Coordinates of k are in the reciprocal axes of the conventional cell.", "The remaining notes are on the crystal's structure and ground state.", "The gap of a halide in r²SCAN+rVV10 is typically 25 to 35% too narrow, by our tests."], "caution": "Some of these results are doubtful; see the notes after them.", "structure": {"cell": {"a": 14.044, "b": 3.837, "c": 6.953, "beta": 105.26}, "sites": [["Ta", "4i", -0.0003, 0, 0.2128], ["O", "4i", 0.499, 0, 0.2234], ["Br", "4i", 0.1315, 0, 0.5688], ["Br", "4i", 0.1556, 0, 0.0843]], "relaxed_in": "r²SCAN+rVV10", "starting_structure": "a calculated one from the Open Quantum Materials Database"}, "values": {"refractive_index_at_long_wavelengths": 2.32, "electronic_permittivity": 5.38, "refractive_index_at_589_nm": 2.5, "refractive_index_at_589_nm_by_polarisation": {"perpendicular to the bc plane": 2.27, "along b": 2.45, "along c": 2.76}, "birefringence_at_long_wavelengths": 0.351, "birefringence_at_589_nm": 0.496, "abbe_number": null, "onset_of_direct_absorption_at_1_per_μm_eV": 2.16, "onset_above_band_gap_eV": 0.38, "onset_of_direct_absorption_at_10_per_μm_eV": 3.55, "direct_absorption_at_589_nm_per_μm": 0.47, "efficiency_of_an_ideal_solar_cell_0.5_μm_thick_by_direct_absorption_percent": 8.3}, "ground_state": {"method": "r²SCAN+rVV10", "program": "dft", "energy_above_hull_meV_per_atom": 0, "magnetic_order": "none"}, "notes_on_the_results": {"notes": ["Every transition is moved up by 0.65 eV, which makes the least direct gap 1.99 eV, as in HSE06. The band gap in HSE06 is 1.78 eV, and without phonons nothing is absorbed between the two.", "The transition across r²SCAN+rVV10's least direct gap, at the zone-boundary point k = (1, 0, −0.5), is forbidden or nearly so: its Kane energy 2|p|²/m is under 0.01 eV. The first transition at that point whose mean Kane energy is 1 eV or more lies 1.74 eV higher.", "Some polarisation reaches 1 per μm at 2.09 eV, and each has done so by 3.47 eV. But they don't all reach it at once until 3.65 eV.", "Up to 9 eV, the mean ε₂, smoothed by 0.1 eV, has peaks of 0.22 at 2.3 eV, 8.9 at 3.8 eV, 5.0 at 4.9 eV and 6.4 at 7.5 eV.", "Light of 589 nm lies above the direct gap, so the index there is the real part of a complex one, which we haven't tested and which can change fast with the wavelength. The mean index rises by 0.0977 from 656 to 486 nm, for an Abbe number of 15.4, which doesn't count, since the crystal absorbs at or near those wavelengths.", "Sunlight (AM1.5G) offers 20.2 mA/cm² above the band gap of 1.78 eV, of which a film 500 nm thick on a mirror, with no reflection at its front, absorbs 6.2 by direct transitions. With only the radiative loss of a perfect absorber with that gap, a film's efficiency would be 8.3%.", "The remaining notes are on the crystal's structure and ground state.", "Learned potentials relaxed some other structures of this formula and put them higher, and DFT didn't calculate them, so one may still be lower."]}, "run_times": {"this_property": ["HSE06 single point with band energies (8 atoms, 96 k-points, bands at 4 k-points): 14 s on 16 vCPUs (AMD EPYC).", "r²SCAN+rVV10 single point with independent-particle optics (8 atoms, 96 k-points, 78 bands, k·p interpolation between the k-points): 60 s on 4 vCPUs (Intel Xeon).", "r²SCAN+rVV10 single point with independent-particle optics (8 atoms, 96 k-points, 1 k-point for the optics, 23 empty bands): 24 s on 4 vCPUs (Intel Xeon).", "Together these used 9.3 vCPU-minutes."]}}